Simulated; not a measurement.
{"formula": "CeB6", "space_group": "Pm-3m", "property": "the elastic constants, and the bulk, shear and Young's moduli", "method": {"name": "small strains, starting from the crystal as relaxed in SCAN", "program": "VASP 6.6.1", "run_in": "SCAN", "as_run": ["VASP strained the relaxed crystal, in SCAN."], "in_general": "The cell is strained slightly along each independent direction, its atoms are relaxed, and the elastic constants are read from the stresses, in the ground state's own method and magnetic order. The moduli are Hill's means for a dense polycrystal at 0 K. They say how a perfect crystal gives at first, and nothing of when it yields or breaks. Our DFT code, VASP or ABINIT gives the forces and stresses, and our own scripts fit the constants to them. Outside our DFT code they also relax the atoms, and they correct VASP's stress for its cutoff."}, "notes": ["VASP strained the relaxed crystal, in SCAN."], "caution": "Some of these results are doubtful; see the notes after them.", "structure": {"cell": {"a": 4.119}, "sites": [["Ce", "1a", 0, 0, 0], ["B", "6f", 0.1992, 0.5, 0.5]], "relaxed_in": "SCAN", "starting_structure": "a measured one from the Crystallography Open Database"}, "values": {"bulk_modulus_in_GPa": null, "shear_modulus_in_GPa": null, "Young's_modulus_in_GPa": null}, "notes_on_the_results": {"notes": ["Stiffness: no reliable result. A strained cell lies 0.4 meV per atom lower than it would if its stress were linear in the strain, so the stresses give no reliable elastic constants. That can happen where a strain lets an open shell's orbitals or spins settle into another state, or where the crystal is near an instability.", "A linear fit to the stresses all the same gives, in GPa, C₁₁ = 496, C₁₂ = 11.1, C₄₄ = 88.2 (atoms relaxed under strains of about 2%, averaged over magnetic domains). Hill's mean of those gives a bulk modulus of 173 GPa and a shear modulus of 134 GPa. These numbers may be far off, and don't count as results."]}, "run_times": {"this_calculation": ["The learned potential PET-OMat, finite-difference Hessian to precondition DFT's relaxation, 5 runs (14 atoms): 14 to 15 s each on 4 vCPUs (AMD EPYC), summing to 72 s.", "VASP, SCAN relaxation in a fixed cell for the elastic constants, 4 runs (14 atoms, 1,400 k-points, spin-polarised): from 32 min (3 steps) to 60 min (5 steps) on 32 vCPUs, summing to 2.9 h.", "VASP, SCAN relaxation in a fixed cell for the elastic constants (14 atoms, 1,400 k-points, spin-polarised, 2 steps): 12 min on 16 vCPUs (Intel Xeon).", "Together these used 95 vCPU-hours."]}}